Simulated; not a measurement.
{"what": "The passage of one Na atom through monolayer h-BN with a divacancy.", "series": ["Metals through monolayer h-BN with a divacancy (the metal changes)", "Na through openings in monolayer h-BN (the opening changes)", "Na through sheets with a divacancy (the sheet changes)"], "method": "Plane-wave PAW DFT in our DFT code, with a smooth cutoff about 510 eV, Gaussian smearing of 0.01 eV, a dipole correction and a search for lower electronic states at each minimum and top. Structures, and every value that names no other method, are from r²SCAN+rVV10 on Γ alone, at its own lattice constant. The values of HSE06+rVV10, rev-vdW-DF2, RPBE are single points at those structures, and not their own minima or saddles. HSE06's rVV10 has our DFT code's own fitted damping. RPBE has no dispersion. The periodic cell is neutral, with one guest, and the sheet free-standing, with no substrate, metal film or field. Energies are static, with no zero-point or thermal terms, and with collinear spin and no spin–orbit coupling.", "search": "The learned potential PET-MAD-S 1.6 proposed the structures: it dropped the atom on up to ten spots of each face (or of one, where they're alike) and put it at 16 random places in the sheet, all within 2.5 Å of the defect's middle, and relaxed 7 ways through, of which 1 had its minima relaxed in DFT. The minima and tops given here were then relaxed in r²SCAN+rVV10, with every atom free and the cell fixed, the tops by a climbing elastic band. The atom was also dropped into the widest channel in r²SCAN+rVV10 itself. The path is the lowest over all those hops, which may be joined through copies by symmetry. Hops that looked far lower than the highest weren't climbed. No path was tried on which the atom stays behind in place of one of the sheet's, so a lower route may exist.", "lab_check": "The barriers are unchecked, as we found no measured one for a metal's passage through a known opening. Against related measurements, mostly on supported sheets or bulk crystals, r²SCAN+rVV10 missed two of our marks. Taking a top under the free atom's energy plus 0.3 eV as passable, it gave 4 of 5 reported outcomes (3 of them inferred with DFT's help), but not the only one that was blocked, Au at bilayer silica. For K on graphene it gave a binding 46% (0.46 eV) stronger, and a height just over 7% lower, than those on graphite, against marks of 25% and 7%. It met our marks on 6 bond lengths in graphene's holes (1.2% off on average; 4 are EXAFS fits of N-doped carbon powders) and on adatoms' sites and magnetism (5 of 6 right, but not Co's site).", "known_errors": "The search can miss a lower path or minimum. A second one, with other random starts and twice the effort, moved 5 of 58 random cases' barriers by over 0.1 eV: one down by 0.4 eV (53%), and four up by 8 to 14%. Another learned potential led DFT to a barrier over 0.1 eV lower in 2 of 27 (by 4 to 5%), and to such a deeper minimum in 1 of 28 (by 7% of its binding). Cells about twice as large moved 10 barriers by 0.05 eV on average (1.5% of their mean, but 45% of the smallest), and their binding energies by up to 7%, though the cases that depend most on the k-mesh weren't among them. In 4 cases VASP, on the same structures, differed by up to 0.02 eV in the barrier (at most 8%) and up to 0.13 eV in the binding energy (29% of that one).", "definitions": "A minimum counts if the guest has pulled none of the sheet's atoms from its place and lies within 3.3 Å of the defect's axis, or else only where no other was found. A landing is the lowest such one that an atom dropped from that side relaxed into, which can lie within the sheet, or at which the proposed paths stopped at over 0.5 Å from the middle on that side, if the way from there has the same top. A barrier is the path's top over that landing, so it leaves out the energy to get away again afterwards. The binding energy is the free atom's and the empty sheet's, less that of the deepest minimum that counts, which needn't lie on the path. A height is over the sheet's middle plane, as that lies about the atom. The solid metal is bcc Na.", "empty_sheet": {"cell": "B35N35", "unstrained_lattice_constant_A": 2.499, "faces_are_alike": true, "widest_straight_channel_radius_to_the_nuclei_A": 1.9, "buckling_A": 0.02, "cell_moment_muB": {"r²SCAN+rVV10": 0.0, "HSE06+rVV10": 0.0, "rev-vdW-DF2": 0.0, "RPBE": 0.0}, "highest_filled_and_lowest_empty_level_from_the_upper_vacuum_eV": {"r²SCAN+rVV10": [-6.04, -4.43], "HSE06+rVV10": [-6.59, -4.02]}, "about": "This is the lowest form that was found from starts near the plain cut. One whose atoms have hopped to other sites could be lower.", "largest_move_as_the_opening_relaxed_A": 0.24}, "free_atom_moment_muB": {"r²SCAN+rVV10": 1.0, "HSE06+rVV10": 1.0, "rev-vdW-DF2": 1.0, "RPBE": 1.0}, "outcome": "In r²SCAN+rVV10 the opening holds the atom 3.6 eV more tightly than the perfect sheet does, so getting away costs more than passing.", "energies": {"barrier_from_above_eV": {"r²SCAN+rVV10": 2.11, "HSE06+rVV10": 2.18, "rev-vdW-DF2": 2.09, "RPBE": 2.16}, "binding_energy_eV": {"r²SCAN+rVV10": 3.71, "HSE06+rVV10": 3.65, "rev-vdW-DF2": 3.57, "RPBE": 3.28}, "top_over_the_free_atom_eV": {"r²SCAN+rVV10": -1.61, "HSE06+rVV10": -1.47, "rev-vdW-DF2": -1.48, "RPBE": -1.12}, "deepest_minimum_over_the_solid_metal_eV": {"r²SCAN+rVV10": -2.58}, "top_over_the_solid_metal_eV": {"r²SCAN+rVV10": -0.47}, "deepest_minimum_over_an_adatom_on_the_perfect_sheet_eV": {"r²SCAN+rVV10": -3.57, "HSE06+rVV10": -3.52, "rev-vdW-DF2": -3.42, "RPBE": -3.3}, "top_over_an_adatom_on_the_perfect_sheet_eV": {"r²SCAN+rVV10": -1.47, "HSE06+rVV10": -1.33, "rev-vdW-DF2": -1.33, "RPBE": -1.14}}, "agreement": {"barrier_from_above": "The 4 functionals span 0.09 eV (4% of r²SCAN+rVV10's value), and agree on the sign.", "binding_energy": "The 4 functionals span 0.43 eV (12% of r²SCAN+rVV10's value), and agree on the sign.", "top_over_the_free_atom": "The 4 functionals span 0.49 eV (30% of r²SCAN+rVV10's value), and agree on the sign."}, "rates": {"about": "log₁₀ of the passages a second of an atom at the upper landing, by Arrhenius's law with an assumed, and not calculated, attempt frequency of 10¹³ per second. It leaves out getting away on the far side, and the atom's leaving by easier ways.", "at_100_C": {"r²SCAN+rVV10": -15.5, "HSE06+rVV10": -16.4, "rev-vdW-DF2": -15.2, "RPBE": -16.2, "spread_in_decades": 1.2}, "at_400_C": {"r²SCAN+rVV10": -2.8, "HSE06+rVV10": -3.3, "rev-vdW-DF2": -2.6, "RPBE": -3.2, "spread_in_decades": 0.7}}, "landing_from_above": {"height_A": 1.72, "nearest_neighbours_A": {"N": [2.26, 2.27]}, "guest_hirshfeld_moment_muB": 0.01, "guest_bader_charge_e": 0.89, "largest_move_of_a_sheet_atom_A": 0.37, "cell_moment_muB": {"r²SCAN+rVV10": 1.0, "HSE06+rVV10": 1.0, "rev-vdW-DF2": 1.0, "RPBE": 1.0}, "highest_filled_and_lowest_empty_level_from_the_upper_vacuum_eV": {"r²SCAN+rVV10": [-5.04, -3.29], "HSE06+rVV10": [-5.58, -3.01]}}, "top_of_the_path": {"height_A": -0.0, "nearest_neighbours_A": {"N": [2.01, 2.01], "B": [2.27, 2.27, 2.52, 2.52]}, "guest_hirshfeld_moment_muB": 0.03, "guest_bader_charge_e": 0.81, "largest_move_of_a_sheet_atom_A": 0.79, "cell_moment_muB": {"r²SCAN+rVV10": 1.0, "HSE06+rVV10": 1.0, "rev-vdW-DF2": 1.0, "RPBE": 1.0}, "highest_filled_and_lowest_empty_level_from_the_upper_vacuum_eV": {"r²SCAN+rVV10": [-5.39, -4.77], "HSE06+rVV10": [-5.71, -4.64]}, "energy_of_bending_the_sheet_alone_eV": 0.88}, "path": {"about": "From above to below, in r²SCAN+rVV10. Energies count from the landing from above, and the images' include the smearing's entropy.", "steps": [{"minimum_eV": 0.0, "height_A": 1.72, "nearest_neighbours_A": {"N": [2.26, 2.27]}}, {"hop": "climbed", "top_eV": 2.11, "images_height_A": [1.72, 1.63, 1.05, -0.0, -0.77, -1.43, -1.66, -1.72], "images_eV": [0.0, 0.08, 0.83, 2.11, 1.32, 0.29, 0.04, 0.0], "images_cell_moment_muB": [1.0, 1.0, 1.0, 1.0, 1.0, 1.0, 1.0, 1.0]}, {"minimum_eV": 0.0, "height_A": -1.72, "nearest_neighbours_A": {"N": [2.26, 2.27]}}], "crosses_this_far_from_the_axis_A": 0.4}, "structures": {"about": "Cartesian positions in Å, from r²SCAN+rVV10, of the guest and of 24 of the sheet's atoms about its way.", "cell": [[14.996, 0.0, 0.0], [-7.498, 12.987, 0.0], [0.0, 0.0, 14.0]], "empty": ["B -1.95 2.53 0.00", "N -0.71 1.88 0.00", "N -1.90 3.98 0.00", "B 1.90 -3.95 0.00", "B 0.79 -1.63 0.00", "N 1.93 -2.51 0.00", "B 1.81 0.13 0.00", "N 3.14 -0.41 0.00", "B 0.60 2.41 0.00", "N 1.81 1.63 0.00", "B -0.63 4.66 0.00", "N 0.61 3.90 0.00", "B 3.19 -1.84 0.00", "B 4.37 0.33 0.00", "B 3.07 2.43 0.00", "N -4.39 -0.34 0.00", "B -4.35 -1.78 0.00", "N -3.07 -2.48 0.00", "B -3.17 0.42 0.00", "N -1.98 -0.32 -0.01", "N -3.20 1.85 0.00", "B -0.57 -3.87 0.00", "B -1.79 -1.72 0.00", "N -0.51 -2.38 0.00"], "landing_from_above": ["Na -0.33 0.19 1.85", "B -1.91 2.53 0.19", "N -0.69 1.85 0.36", "N -1.90 3.98 0.08", "B 1.89 -3.96 -0.07", "B 0.77 -1.66 0.02", "N 1.92 -2.52 -0.06", "B 1.82 0.17 0.02", "N 3.14 -0.40 -0.06", "B 0.56 2.44 0.13", "N 1.80 1.65 0.06", "B -0.63 4.66 0.03", "N 0.61 3.92 0.04", "B 3.18 -1.84 -0.09", "B 4.38 0.34 -0.07", "B 3.07 2.44 0.01", "N -4.39 -0.35 0.07", "B -4.35 -1.78 0.02", "N -3.09 -2.49 0.03", "B -3.14 0.39 0.19", "N -1.95 -0.33 0.35", "N -3.17 1.83 0.16", "B -0.58 -3.88 0.01", "B -1.84 -1.71 0.13", "N -0.53 -2.39 0.06"], "top_of_the_path": ["Na -0.38 0.22 0.00", "B -1.91 2.56 0.28", "N -0.70 2.04 0.77", "N -1.90 4.00 0.10", "B 1.90 -3.98 -0.06", "B 0.79 -1.73 -0.09", "N 1.94 -2.54 -0.05", "B 1.89 0.19 0.09", "N 3.17 -0.41 0.05", "B 0.57 2.53 0.39", "N 1.79 1.67 0.19", "B -0.63 4.69 0.11", "N 0.63 3.97 0.17", "B 3.20 -1.85 0.00", "B 4.40 0.34 0.06", "B 3.07 2.46 0.11", "N -4.42 -0.36 -0.10", "B -4.38 -1.80 -0.11", "N -3.12 -2.53 -0.17", "B -3.17 0.37 -0.28", "N -2.12 -0.42 -0.77", "N -3.13 1.81 0.00", "B -0.59 -3.89 -0.11", "B -1.90 -1.76 -0.38", "N -0.55 -2.39 -0.19"]}, "run_times": ["relaxation with r²SCAN+rVV10 in our DFT code (2 atoms): 4 s on 8 vCPUs (AMD EPYC).", "starting structures, relaxed by the learned potential PET-MAD-S 1.6 (70 atoms): 67 s on 4 vCPUs (AMD EPYC).", "r²SCAN+rVV10 relaxations in our DFT code, with searches for lower electronic states, 21 runs (70 to 71 atoms): 45 to 178 s each on 16 vCPUs (AMD EPYC, Intel Xeon).", "a search for resting places and paths, by the learned potential PET-MAD-S 1.6 (71 atoms): 456 s on 8 vCPUs (AMD EPYC).", "r²SCAN+rVV10 climbing elastic band in our DFT code, with a search for lower electronic states at its top (71 atoms): 422 s on 16 vCPUs (AMD EPYC).", "single points in our DFT code, with searches for lower electronic states, by r²SCAN+rVV10, rev-vdW-DF2, RPBE, 4 runs (1 to 71 atoms): 56 to 154 s each on 16 vCPUs (AMD EPYC, Intel Xeon).", "HSE06+rVV10 single point in our DFT code, started from r²SCAN+rVV10's, with searches for lower electronic states, 4 runs (1 to 71 atoms): 15 to 26 s each on one H200.", "single points in our DFT code, with searches for lower electronic states, by r²SCAN+rVV10 (70 atoms): 49 s on 16 vCPUs (AMD EPYC).", "r²SCAN+rVV10 relaxation of the solid metal in our DFT code (1 atoms): 18 s on 8 vCPUs (AMD EPYC)."]}